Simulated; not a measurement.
{"material": "amorphous B₀.₈Al₀.₂O₁.₅ on monolayer WS₂", "family": "amorphous insulators on monolayer channels", "design": {"channel": "WS2", "host": "B", "guest": "Al", "share": 0.2, "nitrogen": 0}, "what": "one cell of amorphous B₀.₈Al₀.₂O₁.₅", "formula": "Al10B40O75", "method": "Quenched from the melt with the learned potential PET-MAD, which also gave the vibrations, and relaxed with its cell in r²SCAN (our DFT code). The gap with vibrations is from one snapshot, so its difference from the gap at rest is noisy. A gap is at Γ. It passes over one filled level for every 20 anions, and up to as many empty ones that are spread over fewer than ten atoms. The optical permittivity is from r²SCAN in VASP.", "check_against_measurements": {"summary": "This method failed its check, against 20 barriers for holes by photoemission on MoS₂ and WS₂ of one or more layers. A change of insulator was 1.31 eV off (root mean square), where 0.5 was allowed and predicting no change gives 1.28. The values were 1.0 eV off, and the worst, one each of TiO₂ and ZnO, 2.5 eV. Three changes of channel on silica were 0.95 eV off, against 0.57. Six conduction edges by internal photoemission were from 0.4 eV too low to 1.4 eV too high. These figures are from before hydrogen was tethered to the anions in the melt. The channel's gap, which the barrier for electrons subtracts, is unchecked, as are the density, the permittivity and the bonds.", "properties": {}}, "caveats": ["By our own rule, a cell is partly crystallised if its cations' strongest Bragg peak is over half a perfect crystal's. Glassy ones have 0.15 to 0.4 of it, and some lie between.", "The hybrid's gaps of these glasses can miss those of real films by about 2 eV either way. Silica's is 9.9 eV against a measured 8.9 (Afanas'ev and Stesmans, 2000)."], "quench_ps": 14.4, "partly_crystallised": false, "density_g_cm3": 1.672, "optical_permittivity_zz": 2.013, "gap_ev": {"r2scan": 5.577, "hse06": 6.653, "dielectric_dependent_pbe0": 9.879, "dielectric_dependent_pbe0_with_vibrations": 9.342}, "cations": {"Al": {"anions_around": 4.1, "median_bond_angstrom": 1.75}, "B": {"anions_around": 3.0, "median_bond_angstrom": 1.363}}, "largest_force_left_ev_angstrom": 0.236, "structure_from_learned_potential": {"lattice_angstrom": [[12.281, 0.0, 0.0], [0.0, 12.281, 0.0], [0.0, 0.0, 12.281]], "sites_fractional": [["Al", 0.2799, 0.3398, 0.9825], ["O", 0.4661, 0.5418, 0.7766], ["O", 0.3235, 0.5211, 0.5271], ["O", 0.4144, 0.0378, 0.5884], ["B", 0.2285, 0.5774, 0.958], ["O", 0.5479, 0.5618, 0.2472], ["O", 0.6678, 0.494, 0.3707], ["Al", 0.5382, 0.4418, 0.0212], ["O", 0.0216, 0.3682, 0.4076], ["B", 0.909, 0.8048, 0.8205], ["B", 0.5943, 0.7854, 0.8726], ["O", 0.101, 0.0724, 0.7442], ["O", 0.3478, 0.7373, 0.8029], ["Al", 0.458, 0.6823, 0.7432], ["O", 0.989, 0.2871, 0.6287], ["B", 0.1788, 0.2499, 0.1092], ["O", 0.571, 0.3393, 0.1193], ["O", 0.5556, 0.9529, 0.4935], ["O", 0.8432, 0.8517, 0.4534], ["O", 0.7066, 0.0365, 0.5797], ["O", 0.9511, 0.3036, 0.0565], ["B", 0.6175, 0.3066, 0.2032], ["O", 0.9191, 0.0864, 0.1228], ["B", 0.3129, 0.8475, 0.1298], ["O", 0.4871, 0.5494, 0.4313], ["B", 0.9097, 0.8708, 0.6777], ["O", 0.5138, 0.8594, 0.9094], ["O", 0.013, 0.0431, 0.9567], ["B", 0.1068, 0.4338, 0.4216], ["O", 0.5448, 0.8016, 0.0907], ["Al", 0.0774, 0.9798, 0.8479], ["B", 0.7772, 0.8892, 0.3718], ["O", 0.4115, 0.7607, 0.4294], ["Al", 0.1098, 0.3559, 0.6286], ["B", 0.121, 0.0763, 0.6374], ["O", 0.2086, 0.7445, 0.3159], ["B", 0.8162, 0.0515, 0.6023], ["B", 0.7601, 0.456, 0.9401], ["O", 0.4478, 0.6585, 0.5913], ["O", 0.9487, 0.7664, 0.1093], ["B", 0.9648, 0.1853, 0.5978], ["B", 0.0259, 0.3207, 0.9813], ["B", 0.4816, 0.4544, 0.7183], ["O", 0.8306, 0.3566, 0.4315], ["O", 0.1137, 0.2084, 0.1821], ["B", 0.4694, 0.9479, 0.5622], ["O", 0.0886, 0.6687, 0.194], ["B", 0.9401, 0.022, 0.037], ["O", 0.2213, 0.0438, 0.5931], ["B", 0.4605, 0.5906, 0.1773], ["O", 0.4953, 0.4616, 0.6027], ["O", 0.2445, 0.477, 0.9599], ["O", 0.9861, 0.8807, 0.7783], ["O", 0.9106, 0.7625, 0.9215], ["B", 0.9124, 0.82, 0.0179], ["O", 0.4339, 0.3691, 0.9514], ["B", 0.7462, 0.7408, 0.2372], ["O", 0.5817, 0.3247, 0.4936], ["Al", 0.3561, 0.7594, 0.304], ["O", 0.1896, 0.3823, 0.4947], ["O", 0.1434, 0.7078, 0.5453], ["O", 0.857, 0.1537, 0.5928], ["B", 0.431, 0.7584, 0.5346], ["O", 0.1371, 0.2889, 0.0005], ["Al", 0.1168, 0.6726, 0.41], ["O", 0.93, 0.5777, 0.1593], ["B", 0.4893, 0.3649, 0.529], ["B", 0.4345, 0.5541, 0.5341], ["O", 0.2142, 0.2872, 0.6909], ["O", 0.0379, 0.6704, 0.7065], ["O", 0.8217, 0.5141, 0.0157], ["O", 0.6581, 0.2754, 0.2915], ["O", 0.9767, 0.8053, 0.583], ["O", 0.713, 0.9758, 0.3941], ["O", 0.2063, 0.6765, 0.9587], ["O", 0.3201, 0.2746, 0.8508], ["O", 0.9134, 0.2655, 0.2832], ["O", 0.1863, 0.9027, 0.885], ["O", 0.9896, 0.7374, 0.3979], ["O", 0.4384, 0.8462, 0.6008], ["O", 0.0963, 0.4904, 0.6643], ["B", 0.6596, 0.9904, 0.4919], ["B", 0.987, 0.6713, 0.1475], ["O", 0.3836, 0.3395, 0.5011], ["B", 0.0302, 0.5578, 0.7186], ["B", 0.7349, 0.5472, 0.2881], ["B", 0.2807, 0.2278, 0.7488], ["O", 0.7675, 0.488, 0.2021], ["O", 0.3793, 0.6515, 0.2159], ["O", 0.8191, 0.4064, 0.8609], ["B", 0.3187, 0.0687, 0.6357], ["B", 0.56, 0.5388, 0.3534], ["O", 0.2067, 0.8101, 0.13], ["O", 0.3626, 0.8442, 0.0249], ["O", 0.6514, 0.4522, 0.9434], ["O", 0.5836, 0.7382, 0.7767], ["O", 0.8394, 0.7956, 0.7346], ["O", 0.1235, 0.5343, 0.3871], ["O", 0.7155, 0.7193, 0.1323], ["O", 0.3327, 0.1351, 0.7253], ["O", 0.9468, 0.5248, 0.7843], ["Al", 0.9704, 0.2103, 0.1661], ["B", 0.2994, 0.4158, 0.5073], ["O", 0.2871, 0.2745, 0.1078], ["O", 0.0132, 0.3761, 0.8848], ["B", 0.6459, 0.7621, 0.0574], ["O", 0.7532, 0.6539, 0.309], ["B", 0.8389, 0.5281, 0.1214], ["O", 0.0466, 0.1147, 0.564], ["B", 0.9203, 0.329, 0.3708], ["B", 0.0617, 0.7246, 0.6137], ["B", 0.9266, 0.4336, 0.8437], ["Al", 0.2695, 0.7969, 0.899], ["O", 0.4751, 0.3485, 0.7562], ["O", 0.8797, 0.9238, 0.027], ["O", 0.6711, 0.7555, 0.95], ["O", 0.4685, 0.5511, 0.0755], ["O", 0.3672, 0.8733, 0.2193], ["Al", 0.6946, 0.3486, 0.4111], ["O", 0.767, 0.8424, 0.271], ["B", 0.1658, 0.7449, 0.2096], ["O", 0.8795, 0.9693, 0.6371], ["B", 0.9369, 0.7969, 0.471], ["B", 0.42, 0.3298, 0.8499], ["B", 0.4771, 0.8395, 0.0107]]}, "structure_after_r2scan": {"lattice_angstrom": [[12.216, 0.636, -0.296], [0.636, 12.528, -0.352], [-0.296, -0.352, 12.391]], "sites_fractional": [["Al", 0.2856, 0.3643, 0.9578], ["O", 0.4793, 0.528, 0.7709], ["O", 0.3543, 0.5184, 0.4908], ["O", 0.3951, 0.0251, 0.6112], ["B", 0.2099, 0.5996, 0.9484], ["O", 0.548, 0.5058, 0.2597], ["O", 0.7006, 0.4779, 0.3732], ["Al", 0.5414, 0.4241, 0.0158], ["O", 0.0564, 0.3668, 0.4505], ["B", 0.8932, 0.8535, 0.8129], ["B", 0.5784, 0.7721, 0.8882], ["O", 0.0779, 0.0855, 0.7468], ["O", 0.3417, 0.7112, 0.8198], ["Al", 0.4546, 0.666, 0.7516], ["O", 0.9389, 0.308, 0.6405], ["B", 0.2137, 0.2595, 0.0762], ["O", 0.5882, 0.315, 0.0998], ["O", 0.5595, 0.9209, 0.5736], ["O", 0.817, 0.8382, 0.4669], ["O", 0.6975, 0.041, 0.5941], ["O", 0.975, 0.3093, 0.0457], ["B", 0.6386, 0.2958, 0.1879], ["O", 0.9643, 0.1009, 0.1351], ["B", 0.2998, 0.8279, 0.1454], ["O", 0.5351, 0.5622, 0.4496], ["B", 0.9092, 0.8887, 0.666], ["O", 0.4891, 0.8429, 0.9275], ["O", 0.0051, 0.0397, 0.9542], ["B", 0.1416, 0.4294, 0.4172], ["O", 0.5316, 0.781, 0.1031], ["Al", 0.0741, 0.9898, 0.8415], ["B", 0.7365, 0.8706, 0.3924], ["O", 0.4009, 0.7572, 0.448], ["Al", 0.0528, 0.3641, 0.6027], ["B", 0.0974, 0.0928, 0.6424], ["O", 0.1993, 0.7327, 0.3245], ["B", 0.8057, 0.0628, 0.603], ["B", 0.7601, 0.4664, 0.9427], ["O", 0.4438, 0.6496, 0.6005], ["O", 0.9268, 0.7342, 0.0608], ["B", 0.9287, 0.2057, 0.6074], ["B", 0.0372, 0.335, 0.9689], ["B", 0.4955, 0.4435, 0.7051], ["O", 0.8734, 0.3211, 0.4186], ["O", 0.1636, 0.2056, 0.1423], ["B", 0.4544, 0.9291, 0.6038], ["O", 0.0643, 0.6897, 0.2016], ["B", 0.9742, 0.024, 0.0545], ["O", 0.1984, 0.051, 0.6002], ["B", 0.4593, 0.5541, 0.1944], ["O", 0.5189, 0.4533, 0.5955], ["O", 0.238, 0.5016, 0.9569], ["O", 0.9846, 0.8956, 0.7699], ["O", 0.8786, 0.8366, 0.9153], ["B", 0.9231, 0.8341, 0.0191], ["O", 0.4385, 0.371, 0.9255], ["B", 0.7287, 0.7254, 0.2512], ["O", 0.6339, 0.3232, 0.4906], ["Al", 0.3484, 0.7391, 0.3205], ["O", 0.2453, 0.3773, 0.4317], ["O", 0.1366, 0.6927, 0.5477], ["O", 0.8267, 0.1672, 0.5999], ["B", 0.4176, 0.7503, 0.5531], ["O", 0.1538, 0.3065, 0.9779], ["Al", 0.1085, 0.6641, 0.409], ["O", 0.9248, 0.5867, 0.1712], ["B", 0.5336, 0.3626, 0.5135], ["B", 0.457, 0.5526, 0.5281], ["O", 0.1771, 0.306, 0.6566], ["O", 0.0335, 0.6767, 0.7082], ["O", 0.8253, 0.5148, 0.0223], ["O", 0.6882, 0.2727, 0.276], ["O", 0.9702, 0.8055, 0.5829], ["O", 0.6589, 0.9484, 0.4245], ["O", 0.177, 0.6975, 0.9471], ["O", 0.3039, 0.3246, 0.8108], ["O", 0.9993, 0.2943, 0.2754], ["O", 0.1941, 0.9139, 0.8707], ["O", 0.9755, 0.732, 0.3991], ["O", 0.4124, 0.8348, 0.627], ["O", 0.0467, 0.4994, 0.6332], ["B", 0.6396, 0.9724, 0.5332], ["B", 0.971, 0.6736, 0.1401], ["O", 0.4374, 0.3402, 0.4614], ["B", 0.0094, 0.5706, 0.7104], ["B", 0.75, 0.5352, 0.2948], ["B", 0.2553, 0.2618, 0.7198], ["O", 0.7863, 0.4813, 0.2052], ["O", 0.3849, 0.6251, 0.2408], ["O", 0.8136, 0.4393, 0.8495], ["B", 0.2967, 0.0765, 0.6406], ["B", 0.584, 0.519, 0.3632], ["O", 0.1937, 0.7998, 0.1429], ["O", 0.3436, 0.8294, 0.0404], ["O", 0.6544, 0.4528, 0.9542], ["O", 0.5726, 0.727, 0.7897], ["O", 0.826, 0.8435, 0.7225], ["O", 0.1172, 0.5267, 0.3817], ["O", 0.71, 0.7004, 0.1441], ["O", 0.3089, 0.1627, 0.7137], ["O", 0.9426, 0.5487, 0.7897], ["Al", 0.0194, 0.2224, 0.1517], ["B", 0.3436, 0.4136, 0.4606], ["O", 0.3166, 0.2898, 0.0724], ["O", 0.0099, 0.3973, 0.8826], ["B", 0.6361, 0.7442, 0.0696], ["O", 0.7427, 0.6423, 0.3205], ["B", 0.8437, 0.529, 0.1281], ["O", 0.022, 0.1424, 0.5714], ["B", 0.9721, 0.3239, 0.3747], ["B", 0.0569, 0.72, 0.6153], ["B", 0.9209, 0.46, 0.8408], ["Al", 0.2615, 0.7967, 0.8997], ["O", 0.478, 0.3414, 0.7326], ["O", 0.9507, 0.9196, 0.0804], ["O", 0.6612, 0.7425, 0.9646], ["O", 0.4616, 0.5221, 0.089], ["O", 0.3584, 0.844, 0.2359], ["Al", 0.7349, 0.3338, 0.4008], ["O", 0.7297, 0.8281, 0.288], ["B", 0.1509, 0.7459, 0.2201], ["O", 0.8898, 0.9852, 0.6169], ["B", 0.9212, 0.7905, 0.4746], ["B", 0.4157, 0.3433, 0.82], ["B", 0.4581, 0.8217, 0.0263]]}, "run_times": ["r²SCAN and HSE06 on the channel in our DFT code, 2 runs (3 to 12 atoms): 22 to 28 s each on 16 vCPUs (AMD EPYC, Intel Xeon).", "melt, quench and vibrations of the glass with PET-MAD, 6 runs (125 atoms): 2,141 to 2,921 s each on 4 vCPUs (AMD EPYC).", "r²SCAN relaxation of the glass in our DFT code, 6 runs (125 atoms): 354 to 1,582 s each on 16 vCPUs (AMD EPYC, Intel Xeon).", "levels of the glass in our DFT code, once with HSE06 and twice with dielectric-dependent PBE0, 6 runs (125 atoms): 179 to 398 s each on 16 vCPUs (AMD EPYC, Intel Xeon).", "melt and quench of the film with PET-MAD, 16 runs (152 atoms): 2,791 to 3,656 s each on 4 vCPUs (AMD EPYC).", "relaxation of the sheet on the film with PET-MAD and D3, 16 runs (188 atoms): 478 to 703 s each on 4 vCPUs (AMD EPYC).", "r²SCAN+rVV10 relaxation of the stack in our DFT code, 16 runs (188 atoms): 52 to 246 s each on 16 vCPUs (AMD EPYC, Intel Xeon)."]}